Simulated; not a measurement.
{"formula": "CaEu(CN2)Br2", "space_group": "Cm", "property": "Bader charges", "method": {"name": "r²SCAN, with Bader's analysis of the density", "program": "our DFT code", "known_error": "In our tests on over 100 crystals, our DFT code's and VASP's mean charges of an element differed by 0.01 e in the median, and by about 0.3 e at most, in perchlorates, where our DFT code's match a calculation with all the electrons."}, "notes": ["A Bader charge is not an oxidation state: in a salt it's usually smaller, and in an alloy it also counts how the atoms share the space.", "Our own script averages the atoms' charges, and gives any maximum of the density on a bond between two like atoms of a non-metal or metalloid to those atoms.", "The remaining notes are on the crystal's structure and ground state.", "r²SCAN can make the volume of a compound of divalent Eu 5% too small.", "r²SCAN puts europium's filled 4f states too high, so the real gap may be much wider than r²SCAN's.", "r²SCAN can choose the wrong magnetic order, or give one to a crystal that really has none."], "caution": "The crystal's structure or ground state is in some doubt; see the notes after the results.", "values": {"mean_charges_e": {"Ca": 1.6, "Eu": 1.57, "C": 1.73, "N": -1.66, "Br": -0.79}, "mean_basin_volumes_Å3": {"Ca": 13.7, "Eu": 20.1, "C": 6.3, "N": 17.8, "Br": 36.4}}, "structure": {"cell": {"a": 9.731, "b": 4.164, "c": 7.41, "beta": 97.51}, "sites": [["Ca", "2a", 0, 0, 0], ["Eu", "2a", 0.3673, 0, 0.5746], ["C", "2a", 0.686, 0, 0.7989], ["N", "2a", 0.5696, 0, 0.8469], ["N", "2a", 0.8025, 0, 0.7514], ["Br", "2a", 0.0585, 0, 0.434], ["Br", "2a", 0.3134, 0, 0.1347]], "relaxed_in": "r²SCAN", "starting_structure": "a calculated one from the Open Quantum Materials Database"}, "ground_state": {"method": "r²SCAN", "program": "our DFT code", "energy_above_hull_meV_per_atom": 14, "magnetic_order": "ferromagnetic", "kind_of_order_is_decided_in_this_method": false}, "notes_on_the_results": {"notes": ["The remaining notes are on the crystal's structure and ground state.", "The magnetic order is undecided, since the lowest states are too close to rank with confidence.", "The gap depends on the order: in r²SCAN and on the same k-points, another state, with opposed spins and no net moment, has a gap that is 0.08 eV wider."]}, "run_times": {"this_property": ["Our DFT code, r²SCAN single point with Bader charges (7 atoms, 288 k-points, spin-polarised): 41 s on 16 vCPUs (Intel Xeon)."]}}